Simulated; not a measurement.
{"formula": "Pt5Cu2Ge", "space_group": "Pbam", "property": "Bader charges", "method": {"name": "r²SCAN, with Bader's analysis of the density", "program": "our DFT code", "known_error": "In our tests on over 100 crystals, our DFT code's and VASP's mean charges of an element differed by 0.01 e in the median, and by about 0.3 e at most, in perchlorates, where our DFT code's match a calculation with all the electrons."}, "notes": ["Sites are numbered by element in the order of the structure's list, and are given only where an element's atoms differ by 0.05 e or more.", "A Bader charge is not an oxidation state: in a salt it's usually smaller, and in an alloy it also counts how the atoms share the space.", "Our own script averages the atoms' charges, and gives any maximum of the density on a bond between two like atoms of a non-metal or metalloid to those atoms.", "Electrons between the atoms, as in an electride, count as an atom's unless the density has a maximum there.", "The values leave out spin–orbit coupling."], "values": {"mean_charges_e": {"Pt": -0.35, "Cu": 0.46, "Ge": 0.84}, "charges_of_unlike_sites_e": {"Pt1": -0.35, "Pt2": -0.32, "Pt3": -0.38}, "mean_basin_volumes_Å3": {"Pt": 16.7, "Cu": 10.0, "Ge": 10.9}}, "structure": {"cell": {"a": 5.409, "b": 10.513, "c": 4.02}, "sites": [["Pt", "2a", 0, 0, 0], ["Pt", "4g", 0.067, 0.2626, 0], ["Pt", "4h", 0.1978, 0.6067, 0.5], ["Cu", "4h", 0.1811, 0.8598, 0.5], ["Ge", "2c", 0, 0.5, 0]], "relaxed_in": "r²SCAN", "starting_structure": "a calculated one from the Alexandria database"}, "ground_state": {"method": "r²SCAN", "program": "our DFT code", "energy_above_hull_meV_per_atom": 11, "magnetic_order": "none"}, "run_times": {"this_property": ["Our DFT code, r²SCAN single point with Bader charges (16 atoms, 360 k-points): 31 s on 16 vCPUs (Intel Xeon)."]}}